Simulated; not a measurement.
{"property": "adsorption energy", "adsorbate": "CF2", "adsorbate_name": "difluorocarbene", "adsorbate_formula": "CF2", "surface": "bare TiC(100)", "series": ["Adsorption of CF2 on the bare (100) faces of cubic nitrides and carbides, changing the compound"], "definition": "The energy of the slab with one adsorbate, less those of the relaxed clean slab and the free adsorbate, so that a negative one means binding. It has no zero-point, thermal or spin–orbit term.", "method": "Plane-wave PAW DFT, with a dipole correction and Gaussian smearing of 0.2 eV, extrapolated to none. r²SCAN+rVV10 relaxed the slabs at a cutoff of 570 eV with a shifted 2×2 mesh, and their energies are single points with a Γ-centred 3×3 mesh. rev-vdW-DF2 and vdW-DF2 each relaxed the lowest structure and its references again, with no search of its own (so a looser form may be lower in it) and with the slab scaled to its own lattice, at 510 eV (570 for vdW-DF2). The free adsorbate is in a box, at Γ with 0.01 eV of smearing. The DFT code's cutoffs are the middle of a smooth edge, and its single points have its search for lower electronic states. The slab's runs have no spin.", "slab": "The slab was cut from the bulk crystal, with 4 atomic layers. The lowest 2 are held at the bulk's places. Its cell has 52 Ti and 52 C, and one adsorbate on one side, which is 0.82 per nm².", "search": "The learned potential PET-MAD with D3 and another learned potential proposed poses from 208 starts and 24 further moves. DFT took a few steps in 9 trials, and went on to relax 4. The search was for the whole molecule, and didn't look for its reactions, whose products may lie much lower. Starts were put in contact, so a barrier may lie between the gas and a structure here.", "known_errors": "Against 5 measured energies of small molecules on RuO₂, IrO₂ and TiN, r²SCAN+rVV10 failed our check. It missed them by 0.47 eV on average (41% of their mean), mostly binding too strongly. The other methods' errors in the energies were 31% in rev-vdW-DF2, 17% in vdW-DF2 and 36% in RPBE. None of those adsorbates had F. Against the RPA on its own structures, on Cu, Ru, Mo and TiN, r²SCAN+rVV10 bound molecules more strongly by 0.42 eV on average (44%, in 38 cases), and atoms and radicals by 0.45 eV (12%, in 17). rev-vdW-DF2 did so by 21% and 13%. In 70 random cases, two searches that were at least as thorough as this one differed by over 0.05 eV in five (by up to 1.2 eV, or about 50%), and in a sixth only one of them found a minimum with the molecule whole. So a lower structure is missed in a few per cent or more. In 25 cases, 1.3 to 2 times the area moved the energy by 0.02 eV on average (1%), and 0.19 at most. On ten metallic faces two more held layers moved CO's and O's energies by 0.06 eV on average (2%), and by 0.13 at most.", "adsorption_energy_eV": {"r²SCAN+rVV10": -2.57, "rev-vdW-DF2": -2.39, "vdW-DF2": null}, "why_null": {"vdW-DF2": "It didn't keep this form in that functional. It is split into CF (bonded to the surface's C and Ti) and F (bonded to the surface's Ti). Within the adsorbate 1 C–F bond opened."}, "agreement": "The 2 functionals agree on the sign. They span 0.18 eV, or 7% of r²SCAN+rVV10's value.", "in_r²SCAN+rVV10": {"geometry": {"about": "A bond here is a distance within 0.4 Å of the sum of two covalent radii, or 0.3 Å with H.", "binding": "Its C is bonded to 1 C and 1 Ti of the surface; 2 of its F are each bonded to 1 Ti of the surface.", "bonds_to_the_surface": {"adsorbate C (which had bonds to 2 F) to surface Ti (which had 5 C among its neighbours)": {"ang": [2.15], "bond_index_ICOBI": [0.51]}, "adsorbate C (which had bonds to 2 F) to surface C (which had bonds to 5 Ti)": {"ang": [1.43], "bond_index_ICOBI": [1.19]}, "adsorbate F (which had bonds to 1 C) to surface Ti (which had 5 C among its neighbours)": {"ang": [2.43, 2.44], "bond_index_ICOBI": [0.12, 0.11]}}, "height_of_its_lowest_C_over_the_outermost_C_and_Ti_ang": 1.35, "its_most_changed_bonds_free_and_adsorbed_ang": {"C–F": [[1.305, 1.434], [1.305, 1.432]]}, "angles_free_and_adsorbed_deg": {"at its bonded C": [[104.5], [103.3]]}, "largest_move_in_the_slab_but_for_H_ang": {"Ti": 0.08}, "shortest_distance_to_its_periodic_images_ang": 8.82}, "parts_of_the_energy_eV": {"straining_the_slab": 0.22, "straining_the_adsorbate": 0.56, "joining_the_two_in_those_shapes": -3.35}, "rVV10's_term_within_the_whole_eV": -0.22, "bader_charges_e": {"net_on_the_adsorbate's_atoms": -0.71, "at_its_closest_bonds_before_and_after": {"adsorbate C (which had bonds to 2 F)": [1.37, 0.62], "surface C (which had bonds to 5 Ti)": [-1.74, -1.27], "adsorbate F (which had bonds to 1 C)": [-0.69, -0.67], "surface Ti (which had 5 C among its neighbours)": [1.78, 1.77]}}, "dipole_of_the_free_adsorbate_debye": 0.68, "work_function_clean_and_covered_eV": [4.51, 4.9], "d_band_centre_of_the_clean_site_from_the_fermi_level_eV": {"Ti": 1.78}, "vibrations": {"about": "Harmonic and unscaled. The slab is fixed but for atoms bonded to the adsorbate (unless 6.5 or more times as heavy as their partner), so some modes are partly the slab's. The zero-point change is with all of it fixed. The adsorbed list has only modes with over 12% of their kinetic energy on the adsorbate. Modes against the surface are rough, and those under 100 cm⁻¹ aren't listed.", "free_per_cm": [1214, 1086, 669], "adsorbed_per_cm": [1114, 796, 785, 626, 610, 498, 472, 357, 356, 248, 204, 182, 129], "change_of_zero_point_energy_on_adsorption_eV": 0.06}, "other_relaxed_structures": [{"binding": "Its C is bonded to 1 C of the surface; 1 of its F is bonded to 1 Ti of the surface.", "closest_bonds": ["adsorbate C (which had bonds to 2 F) to surface C (which had bonds to 5 Ti), 1.34 Å", "adsorbate F (which had bonds to 1 C) to surface Ti (which had 5 C among its neighbours), 2.56 Å"], "energy_from_the_same_zero_eV": -2.55}, {"binding": "Its C is bonded to 1 C of the surface.", "closest_bonds": ["adsorbate C (which had bonds to 2 F) to surface C (which had bonds to 5 Ti), 1.34 Å"], "energy_from_the_same_zero_eV": -2.55}], "structure": {"about": "In Å, from the slab's nearest atom, with z along the outward normal.", "cell_ang": [[11.016, 0.0, 0.0], [0.0, 11.016, 0.0], [0.0, 0.0, 24.0]], "adsorbate": ["C 0.58 0.11 1.30", "F 0.42 -1.07 2.10", "F -0.02 1.13 2.11"], "nearest_atoms_of_the_slab": ["C 0.00 0.00 0.00", "Ti 2.21 0.44 -0.05", "Ti 0.46 -2.18 -0.06", "Ti -0.41 2.19 -0.06", "C 2.62 -1.71 -0.01", "C 1.75 2.58 -0.01", "Ti -2.15 -0.43 -0.12", "C -1.67 -2.55 -0.01", "C -2.52 1.71 -0.01", "Ti 0.06 0.01 -2.17", "C 0.89 -4.23 0.00", "C -0.81 4.25 0.00", "C 2.15 0.43 -2.19"]}}, "as_the_other_functionals_relaxed_it": {"rev-vdW-DF2": {"lattice_longer_by_percent": 0.0, "bond_from_its_C_to_Ti_ang": 2.16}}, "orbital_levels_from_the_vacuum_eV": {"about": "An empty level within 1.2 eV of the vacuum is left out.", "r²SCAN+rVV10": {"free_adsorbate": {"highest_filled": -7.59, "lowest_empty": -3.33}}}, "runs_below": "They are those on the slab with its adsorbate, and any that ran out of memory. The references' had like inputs, and are left out with their warnings. The first steps were stopped after six on purpose, which the DFT code can call a failure.", "run_times": ["relaxations with a learned potential, and not DFT (107 atoms): 14 s on one shared H100.", "search for poses with the learned potential PET-MAD-S 1.6.0 and D3 (107 atoms): 655 s on 16 vCPUs (Intel Xeon).", "r²SCAN+rVV10 first steps from several poses in the DFT code, 3 runs (107 atoms): 539 to 1,057 s each on 8 vCPUs (AMD EPYC, Intel Xeon).", "r²SCAN+rVV10 relaxation (107 atoms): 804 s on 8 vCPUs (Intel Xeon).", "r²SCAN+rVV10 forces at displaced structures, for vibrations, in the DFT code (107 atoms): 2,845 s on 8 vCPUs (AMD EPYC).", "run in the DFT code that needed more memory, 2 runs: 390 to 418 s each on 8 vCPUs (AMD EPYC).", "r²SCAN+rVV10 single point (107 atoms): 873 s on 16 vCPUs (Intel Xeon).", "r²SCAN+rVV10 single point, 2 runs (107 atoms): 678 to 1,102 s each on 8 vCPUs (Intel Xeon).", "rev-vdW-DF2 relaxation (107 atoms): 209 s on 8 vCPUs (Intel Xeon).", "rev-vdW-DF2 single point (107 atoms): 195 s on 8 vCPUs (Intel Xeon).", "vdW-DF2 relaxation (107 atoms): 624 s on 8 vCPUs (Intel Xeon).", "vdW-DF2 single point (107 atoms): 278 s on 8 vCPUs (Intel Xeon)."]}